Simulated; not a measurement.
{"formula": "MgPt3Cu2", "space_group": "Cmmm", "property": "optical response and colour of a metal", "method": {"name": "r²SCAN", "program": "dft", "known_error": "In our tests on 21 metals, its reflectance near 633 nm missed the measured one by 4 percentage points in the median, but by 19 to 28 in copper, TiN and AuAl₂, and in an earlier test by 38 in VN."}, "notes": ["The spectrum is that of independent particles, without local fields or spin–orbit coupling. The free electrons' damping isn't calculated, but taken as 0.1 eV. The transitions between bands are smeared by 0.1 eV, and their lifetimes, which would smooth peaks and dips, are left out.", "A reflectance is a flat surface's at normal incidence, and the colour is that of its mirror reflection in daylight. They and ε are means over polarisations. The film is free-standing and has that mean ε, and the sunlight is AM1.5G. The sphere is far smaller than the wavelength, and a value for a range is a mean over photon energy.", "r²SCAN puts the filled d bands of Cu too high, so any transitions from them begin too low, in a true metal by some tenths of an eV.", "The lowest plasmon is taken as the first energy at which ε₁ rises through zero with an ε₂ under 2, or under 5 if that zero is sharp."], "structure": {"cell": {"a": 3.97, "b": 11.833, "c": 7.196}, "sites": [["Mg", "4i", 0, 0.1594, 0], ["Pt", "4k", 0, 0, 0.263], ["Pt", "8n", 0, 0.3345, 0.2557], ["Cu", "2b", 0.5, 0, 0], ["Cu", "2c", 0.5, 0, 0.5], ["Cu", "4j", 0, 0.1705, 0.5]], "relaxed_in": "r²SCAN", "starting_structure": "a calculated one from the Alexandria database"}, "values": {"unscreened_plasma_energy_of_free_electrons_eV": 6.0, "least_unscreened_plasma_energy_over_polarisations_eV": 5.0, "polarisation_of_plasmon_and_onset": "along a", "lowest_plasmon_eV": null, "interband_onset_eV": null, "reflectance_percent": {"450 nm": 55, "550 nm": 56, "633 nm": 61, "650 nm": 62}, "permittivity_at_633_nm": {"ε1": -7.6, "ε2": 17}, "interband_ε2": {"0.5 eV": 72, "0.75 eV": 44, "1 eV": 30, "1.25 eV": 23, "1.5 eV": 20, "2 eV": 16, "3 eV": 13, "5 eV": 5.6}, "plasmonic_quality_−ε1/ε2_at_633_nm": 0.46, "colour_CIELAB": {"L*": 80, "a*": 3, "b*": 2, "C*": 3}, "sunlight_absorbed_by_an_opaque_piece_percent": 33, "daylight_through_a_10_nm_film_percent": 27, "width_of_hyperbolic_range_eV": 0.0, "absorption_of_a_small_sphere_in_water_um2_per_um3": {"400 to 700 nm": 18, "700 to 1350 nm": 4.7}, "mean_interband_ε2_from_800_to_2500_nm": 34}, "ground_state": {"method": "r²SCAN", "program": "dft", "energy_above_hull_meV_per_atom": 30, "magnetic_order": "none"}, "notes_on_the_results": {"notes": ["The free electrons' plasma energy is 6.00 eV (6.7 along a, 6.2 along b and 5.0 along c). The plasmon is given for light polarised along a, where the crystal conducts best. That polarisation's ε₁ first rises through zero at 8.41 eV, but with an ε₂ of 3.0 that is too damped to count as a plasmon. With such a loss a zero counts only if its width is under a fifth of its energy, and this one's width is more than that energy. That polarisation has no plasmon up to 24 eV.", "For light polarised along a, the ε₂ of the transitions between bands is already over 1 at 0.3 eV, the lowest energy that is looked at, so no onset is given.", "The absorption of a small sphere of it in water has no strong, clear peak between 0.5 and 5 eV, but rises to 73 μm² per μm³ by 5 eV. The sphere's plasmon needs ε₁ near −3.5 and a small ε₂.", "From 5.11 eV to 5.96 eV, ε₁ is negative for one polarisation and positive for another, and that is the widest of several such stretches. But to count as hyperbolic it has to be larger in size than ε₂ in both, and no such range is 0.05 eV wide. Within that stretch it comes nearest at 5.64 eV, where ε is −1.3 + 5.9i along a, −1.3 + 6.0i along b and 0.16 + 5.3i along c."]}, "run_times": {"this_property": ["r²SCAN single point with independent-particle optics (12 atoms, 384 k-points, 188 bands, k·p interpolation between the k-points): 3.4 min on 4 vCPUs (AMD EPYC)."]}}